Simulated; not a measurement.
{"series": "Sc(N(CH3)2)3*, on the clean faces of conductors", "what_changes": "the face", "about": "These values are gathered from the members' own records, and the series may have further members that aren't given here. A pair of members is compared in the methods that have both. The methods disagree on it if two put it in opposite orders, each by more than any stated margin, and it's otherwise too close to tell if one is within that margin. Signs are counted likewise. A percentage is null where the mean size is within the margin. Agreement between methods doesn't show that they're right.", "quantities": [{"quantity": "the energy of Sc(N(CH3)2)3(g) → Sc(N(CH3)2)3*, in eV", "methods_and_checks": ["Plane-wave PAW DFT. rev-vdW-DF2 made the structures and vibrations, from starts that learned potentials proposed, and r²SCAN+rVV10, optB88-vdW and RPBE are single points on those structures. optB88-vdW is close kin to rev-vdW-DF2, so their agreement shows little, and RPBE has no dispersion, so it binds large fragments too weakly. A star marks what is adsorbed. Each fragment is alone in its cell on a clean face, where a film that grows is crowded and rough. Energies are electronic, with no zero-point energy unless they say so. Against 9 binding energies of H, O and small molecules on Ru, Rh and Ir, derived from measurements, the mean absolute error was 0.33 eV (29% of the mean size) in rev-vdW-DF2, 0.49 (43%) in r²SCAN+rVV10, 0.33 (29%) in optB88-vdW and 0.29 (25%) in RPBE. In rev-vdW-DF2, all of them were too strong. RPBE's error is mostly that of NH₃ and two alkanes, which it binds too weakly or not at all. In rev-vdW-DF2, 7 differences between them of over 0.2 eV (0.61 on average) were 25% off, and 100% had the right sign. So rev-vdW-DF2 missed our pass mark (0.2 eV and 25%, with differences under 50% off and 85% right in sign). Trends between faces are barely tested. No measured case had a halogen, a precursor or a large ligand, or was on Mo or a compound. In all 26 whole reactions that were checked against tabulated enthalpies (of metal halides, carbonyls and RuO₄), all four methods put the way from the gaseous precursor to the film too far uphill, by a mean 1.6 to 1.9 eV a molecule (47% to 57% of the mean size). Their spread doesn't show this error, and how it's shared among the steps is unknown."], "members": [{"member": "Al₃Sc(111)", "rev-vdW-DF2": -2.76, "r²SCAN+rVV10": -2.94, "optB88-vdW": -2.93, "RPBE": -0.75}, {"member": "ScSi(010)", "rev-vdW-DF2": -3.82, "r²SCAN+rVV10": -4.07, "optB88-vdW": -4.04, "RPBE": -1.7}], "agreement": {"margin": 0.05, "all methods but RPBE": {"on_each_member's_sign": {"agree": 2, "disagree": 0}, "on_each_pair's_order": {"agree": 1, "disagree": 0}}, "all methods": {"on_each_member's_sign": {"agree": 2, "disagree": 0}, "on_each_pair's_order": {"agree": 1, "disagree": 0}}, "r²SCAN+rVV10 against rev-vdW-DF2": {"on_each_member's_sign": {"agree": 2, "disagree": 0}, "on_each_pair's_order": {"agree": 1, "disagree": 0}, "mean_difference": -0.215, "mean_absolute_difference_as_percent_of_the_mean_size": 6.5, "mean_absolute_difference_in_changes_between_members_as_percent_of_their_mean_size": 6.6}, "optB88-vdW against rev-vdW-DF2": {"on_each_member's_sign": {"agree": 2, "disagree": 0}, "on_each_pair's_order": {"agree": 1, "disagree": 0}, "mean_difference": -0.195, "mean_absolute_difference_as_percent_of_the_mean_size": 5.9, "mean_absolute_difference_in_changes_between_members_as_percent_of_their_mean_size": 4.7}, "RPBE against rev-vdW-DF2": {"on_each_member's_sign": {"agree": 2, "disagree": 0}, "on_each_pair's_order": {"agree": 1, "disagree": 0}, "mean_difference": 2.06, "mean_absolute_difference_as_percent_of_the_mean_size": 62.8, "mean_absolute_difference_in_changes_between_members_as_percent_of_their_mean_size": 10.4}}}]}